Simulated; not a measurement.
{"formula": "ZnInGaO4", "space_group": "R3m", "property": "core-level shift in X-ray photoemission", "of": {"line": "In 3d", "reference": "indium, in space group 139"}, "method": {"name": "r²SCAN without spin–orbit coupling, with a core electron taken out of one atom in a supercell of 112 atoms, and the valence electrons relaxed (ΔSCF). Our own script subtracts the reference crystal's result", "program": "VASP 6.6.1, with our DFT code and pydefect 0.10.1 for a charged supercell's images", "known_error": "In our tests on 16 lines of oxides with a gap, 11 shifts were 0.4 to 1.5 eV above the measured ones, by 1.1 on average, and the others, which were Ti's and those of the narrow-gap Bi₂O₂Se, were up to 0.8 below them."}, "notes": ["The hole leaves the supercell charged. The screening part includes a correction of +0.46 eV for its periodic images, with the electrons' permittivity of 4.1 that our DFT code gives in r²SCAN.", "Counted from the valence band's top, as the known error's measurements of such crystals are too, a shift tells as much of that top as of the atom's charge. Counted from the Fermi level, as most spectra are, the line would lie higher by up to that top's real distance from the conduction band. The top is r²SCAN's, whose error differs between kinds of state, so a small shift between two crystals with unlike tops may be the functional's.", "A positive shift is a higher binding energy than the reference's. The initial-state part is from the level's depth in the ground state, and the screening part is positive where the hole is screened less well than in the reference. Satellites, vibrations and surfaces are left out.", "The level's depth is from the crystal's own cell, and the screening part from two runs of the supercell with the same settings, with the hole and without. There the hole's atom is a species of its own, and the others may have softer PAW files.", "The reference was calculated at its measured structure.", "The remaining notes are on the crystal's structure and ground state.", "The gap of an oxide of Zn, Cd, In or tetravalent Sn in r²SCAN is often half the real one."], "structure": {"cell": {"a": 3.311, "c": 25.764}, "sites": [["Zn", "3a", 0, 0, 0], ["In", "3a", 0, 0, 0.2157], ["Ga", "3a", 0, 0, 0.4316], ["O", "3a", 0, 0, 0.0977], ["O", "3a", 0, 0, 0.3553], ["O", "3a", 0, 0, 0.5074], ["O", "3a", 0, 0, 0.9235]], "relaxed_in": "r²SCAN", "starting_structure": "a calculated one from the Materials Project"}, "values": {"binding_energy_from_the_valence_band_top_eV": 442.86, "binding_energy_shift_eV": -1.04, "initial_state_part_eV": -2.79, "screening_part_eV": 1.75, "counted_from": "the valence band's top", "reference_counted_from": "the Fermi level"}, "ground_state": {"method": "r²SCAN", "program": "our DFT code", "energy_above_hull_meV_per_atom": 22, "magnetic_order": "none"}, "run_times": {"this_property": ["Our DFT code, r²SCAN DFPT permittivity and Born charges with their ground state (7 atoms, 338 k-points, further k-points of its own for the field's response): 18 s on 16 vCPUs (AMD EPYC).", "pydefect, image-charge correction: 2 s on 4 vCPUs (AMD EPYC).", "Its runs, timed or not, include those on its reference."]}}